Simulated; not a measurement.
{"formula": "CuMnIn2Se4", "space_group": "I-42m", "property": "Bader charges", "method": {"name": "r²SCAN+rVV10, with Bader's analysis of the density", "program": "our DFT code", "known_error": "In our tests on over 100 crystals, our DFT code's and VASP's mean charges of an element differed by 0.01 e in the median, and by about 0.3 e at most, in perchlorates, where our DFT code's match a calculation with all the electrons."}, "notes": ["A Bader charge is not an oxidation state: in a salt it's usually smaller, and in an alloy it also counts how the atoms share the space.", "Our own script averages the atoms' charges, and gives any maximum of the density on a bond between two like atoms of a non-metal or metalloid to those atoms.", "Electrons between the atoms, as in an electride, count as an atom's unless the density has a maximum there.", "The remaining notes are on the crystal's structure and ground state.", "Without a U, r²SCAN+rVV10 can turn an insulating sulfide or selenide with moments into a metal, as r²SCAN did GaV₄S₈ in our tests, though most such metals had no gap in HSE06 either.", "r²SCAN+rVV10 can give a metal moments that are too large, or that the real one lacks, and can choose the wrong order."], "structure": {"cell": {"a": 5.998, "c": 11.625}, "sites": [["Cu", "2a", 0, 0, 0], ["Mn", "2b", 0, 0, 0.5], ["In", "4d", 0, 0.5, 0.25], ["Se", "8i", 0.2433, 0.2433, 0.1102]], "relaxed_in": "r²SCAN+rVV10", "starting_structure": "a calculated one from the Alexandria database"}, "values": {"mean_charges_e": {"Cu": 0.43, "Mn": 1.06, "In": 0.98, "Se": -0.86}, "mean_basin_volumes_Å3": {"Cu": 15.9, "Mn": 15.8, "In": 23.3, "Se": 32.7}}, "ground_state": {"method": "r²SCAN+rVV10", "program": "our DFT code", "energy_above_hull_meV_per_atom": 120, "magnetic_order": "ferromagnetic"}, "run_times": {"this_property": ["Our DFT code, r²SCAN+rVV10 single point with Bader charges (8 atoms, 600 k-points, spin-polarised): 72 s on 16 vCPUs (AMD EPYC)."]}}